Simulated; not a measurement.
{"formula": "Hg2Ge2AsP3", "space_group": "C2", "property": "surface energy and work function", "of": {"face": "(2 0 -1)", "terminations": ["Hg, with P at 0.55 Å beneath it as cut", "P, with Ge at 0.46 Å beneath it as cut"]}, "method": {"name": "r²SCAN on a slab", "program": "dft", "known_error": "In our r²SCAN tests, work functions were 0.2 eV too low on average and up to 0.7 (37 faces of 16 crystals), and five elements' mean surface energies within 21% of measurement; compounds' are untested."}, "notes": ["The surface stress is rough: in our test on one face of a metal, it went from 0.8 to 1.9 N/m with the mesh and the thickness.", "The cut breaks 5.5 Hg–P (2.55 to 2.56 Å), 2.8 Ge–P (2.34 Å) and 2.8 Hg–As (2.65 Å) bonds per nm², for the two new faces together.", "The slab's two sides differ, so its energy and stress are their means, and any pair of numbers is in the order of the terminations.", "The slab is bare and stoichiometric. A learned potential (PET-OMat) chose its cut and starting positions, from which r²SCAN relaxed it, with its middle held. A reconstruction may have been missed, and no other thickness was tried.", "The values leave out spin–orbit coupling.", "The remaining notes are on the crystal's structure and ground state.", "The ground state's two gaps alone don't show whether spin–orbit coupling has inverted the bands."], "caution": "The crystal's structure or ground state is in some doubt; see the notes after the results.", "structure": {"cell": {"a": 12.421, "b": 5.773, "c": 5.803, "beta": 117.37}, "sites": [["Hg", "4c", 0.1303, 0, 0.8684], ["Ge", "4c", 0.1263, 0.4854, 0.38], ["As", "2a", 0, 0.7164, 0], ["P", "2b", 0, 0.2701, 0.5], ["P", "4c", 0.2494, 0.2365, 0.282]], "relaxed_in": "r²SCAN", "starting_structure": "a calculated one from the Open Quantum Materials Database", "slab": {"atoms": 24, "thickness_A": 15.4, "surface_cell": {"a": 5.77, "b": 6.89, "gamma": 65.2}}}, "values": {"mean_surface_energy_J_per_m2": 0.67, "work_function_eV": [3.45, 5.44], "mean_tensile_surface_stress_averaged_over_directions_N_per_m": -0.2, "outer_atoms_move_out_from_slab_middle_A": [{"Hg": -0.65}, {"P": -0.17}]}, "ground_state": {"method": "r²SCAN", "program": "dft", "energy_above_hull_meV_per_atom": 22, "magnetic_order": "none"}, "notes_on_the_results": {"notes": ["Another cut of this face gives 0.64 J/m², as the mean of its two sides.", "Another cut of this face gives 0.71 J/m².", "The remaining notes are on the crystal's structure and ground state.", "In r²SCAN, a gap as narrow as this crystal's is often half the real one, or less."]}, "run_times": {"this_property": ["The learned potential PET-OMat, first guess at the structure, which DFT may not use (8 atoms): 12 s on 4 vCPUs (AMD EPYC).", "The learned potential PET-OMat, screening and relaxations of candidate slabs, 3 runs (at most 112 atoms): from 78 s (1 face) to 4.3 min (15 faces) on 16 vCPUs (AMD EPYC), summing to 7.0 min.", "r²SCAN relaxation in a fixed cell, 8 runs (cell with vacuum): from 64 s (24 atoms, 42 k-points, 6 steps) to 3.0 min (48 atoms, 28 k-points, 11 steps) on 16 vCPUs (AMD EPYC), summing to 15 min.", "r²SCAN single point, 16 runs: from 31 s (8 atoms, 1,040 k-points) to 2.0 min (48 atoms, 48 k-points, cell with vacuum) on 16 vCPUs (AMD EPYC), summing to 18 min.", "r²SCAN single point with band energies, 4 runs (48 atoms, cell with vacuum): from 2.0 min (50 k-points, bands at 18 k-points) to 2.6 min (48 k-points, bands at 17 k-points) on 16 vCPUs (AMD EPYC), summing to 9.3 min.", "Together these used 13 vCPU-hours.", "These runs were for 8 cuts of its faces together."]}}